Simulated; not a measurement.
{"formula": "MgCdSe2", "space_group": "R3m", "property": "point defect", "of": {"defect": "Cd on Se's site", "site": ["Se", "3a", 0, 0, 0.8768]}, "method": {"name": "r²SCAN+rVV10 supercell at one k-point, searched from several starting structures in PBEsol, corrected for its size, and set against HSE06's band edges", "program": "VASP 6.6.1, with our DFT code for the band edges and the permittivity, and pydefect 0.10.1 for the correction"}, "notes": ["Charges from +4 to −4 were calculated, in a supercell of 48 atoms whose images lie 11.3 Å apart. There, at one mean-value k-point, away from Γ, VASP relaxed 33 defect structures with PBEsol, and then, with r²SCAN+rVV10, the best at each charge that the defect held. A relaxation stops, often at its first step in the second functional, once it is predicted to gain under 4 meV more in the first or 8 meV in the second, and that gain is counted. One that runs out of steps may have up to 50 meV left. The size correction (after Kumagai and Oba) uses a static permittivity of 7.9 to 8.1 by axis. Of two sites it is on the one that is lowest at a charge of −4, by 1.51 eV in PBEsol. Its other charges were started only there, and on another site its levels may differ.", "The remaining notes are on the crystal's structure and ground state.", "The gap in r²SCAN+rVV10 is typically 20 to 30% too narrow, by our tests."], "caution": "Some of these results are doubtful; see the notes after them.", "structure": {"cell": {"a": 4.256, "c": 20.802}, "sites": [["Mg", "3a", 0, 0, 0], ["Cd", "3a", 0, 0, 0.4979], ["Se", "3a", 0, 0, 0.3709], ["Se", "3a", 0, 0, 0.8768]], "relaxed_in": "r²SCAN+rVV10", "starting_structure": "a calculated one from the Alexandria database"}, "values": {"host_band_gap_eV": 2.31, "stable_charges": [2, 1, 0], "transition_levels": [{"charges": "+2/+1", "above_valence_band_eV": 1.42, "below_conduction_band_eV": 0.89}, {"charges": "+1/0", "above_valence_band_eV": 1.49, "below_conduction_band_eV": 0.82}], "formation_energy_with_fermi_level_at_valence_band_top_eV": {"+4": 0.01, "+3": -0.17, "+2": -0.25, "+1": 1.17, "0": 2.66, "-1": 5.15}, "formation_energy_with_fermi_level_in_mid_gap_eV": 2.06, "growth_for_these_energies": {"favours_the_defect": "most", "chemical_potentials_from_elements_at_0_K_eV": {"Cd": 0.0, "Se": -1.45}, "in_equilibrium_with": ["the phases into which the crystal would decompose, in its place", "elemental Cd", "solid CdSe from the Materials Project"]}, "opposite_growth": {"chemical_potentials_from_elements_at_0_K_eV": {"Cd": -1.39, "Se": -0.07}, "in_equilibrium_with": ["the phases into which the crystal would decompose, in its place", "solid CdSe from the Materials Project", "solid MgSe from the Materials Project", "solid MgSe₂ from the Materials Project"], "adds_to_formation_energy_eV": 2.77}, "unpaired_electrons": {"+2": 0, "+1": 1, "0": 0}, "capture_of_a_carrier": {"charge_before": 1, "captures": "hole", "zero_phonon_line_eV": 1.42, "relaxation_energy_eV": 0.66, "mean_phonon_energy_meV": 13, "huang_rhys_factor": 52.8, "classical_barrier_to_nonradiative_capture_eV": 0.22, "emission_peak_if_radiative_eV": 0.76, "emission_width_at_300_K_eV": 0.44}}, "ground_state": {"method": "r²SCAN+rVV10", "program": "our DFT code", "energy_above_hull_meV_per_atom": 15, "magnetic_order": "none"}, "notes_on_the_results": {"notes": ["Aligned by the mean electrostatic potential, HSE06's valence-band top lies 0.30 eV below r²SCAN+rVV10's, and its conduction-band bottom 0.18 eV above r²SCAN+rVV10's, whose gap is 1.83 eV with the supercell's settings. Unless it is said below, a deep level stays put while those edges move, so its depth changes by that edge's shift.", "No negative state was found to be stable in the gap (though the crossing (0/−1) lies only 0.18 eV inside the conduction band).", "At a charge of 0, it has 2 Cd at 2.73 to 2.85 Å, 1 Mg at 2.90 Å and 2 Se at 2.98 to 3.31 Å, where Se had 1 Mg at 2.56 Å and 3 Cd at 2.63 Å (of which 1 Cd is now 3.35 Å away), and lies 1.3 Å off the site, and 2 Cd atoms have moved 0.8 to 0.9 Å off their sites. At a charge of +1, with one unpaired electron and 48% of the atoms' spin on three Cd, it has 2 Cd at 2.81 Å, 3 Se at 2.87 to 3.01 Å and 1 Mg at 3.02 Å, where Se had 1 Mg at 2.56 Å and 3 Cd at 2.63 Å (of which 1 Cd is now 3.91 Å away), and lies 1.7 Å off the site, and one Cd atom has moved 0.8 Å off its site. At a charge of +2, it has 2 Cd at 2.83 to 2.86 Å, 3 Se at 2.98 to 3.14 Å and 1 Mg at 3.01 Å, where Se had 1 Mg at 2.56 Å and 3 Cd at 2.63 Å (of which 1 Cd is now 4.64 Å away), and lies 1.6 Å off the site.", "At a charge of +4 it or the atoms near it can rearrange, but the best such structure that was found misses being stable by 0.26 eV where it comes nearest: it has 3 Se at 2.61 Å, where Se had 1 Mg at 2.56 Å and 3 Cd at 2.63 Å (of which 1 Mg is now 3.70 Å away and 3 Cd are now 3.57 to 5.70 Å away), and lies 2.6 Å off the site, and one Mg atom has moved 1.1 Å away from the defect's site.", "These energies put the crystal 15 meV per atom above its competing phases of other formulas, which is within the functional's error, so it is taken as level with them, which narrows the chemical potentials' range or fixes them.", "At a charge of +1 the defect can capture a hole from the valence-band top, which frees 1.42 eV. The atoms then move, by 15.8 amu^½ Å in mass-weighted distance, and give 0.66 eV to phonons, so the emission peaks at 0.76 eV. Of that relaxation, 0.10 eV is the correction for the cell's size, mostly for the ions' polarisation beyond it. The motion and its forces are only those within the cell. By the forces that set off that motion, the phonons' mean energy is 13 meV, and so the Huang–Rhys factor is 53. That makes the band 0.21 eV wide at half its height in the cold, and 0.44 eV at 300 K. The two states' parabolas cross 0.22 eV up, which is the classical barrier to capture without light. Any error in HSE06's gap passes into these energies. Stiff modes rule the phonons' mean energy, so the Huang–Rhys factor is a lower bound. In our tests in GaN, this method's emission peaks were 0.15 to 0.9 eV too low.", "With the Fermi level at the valence-band top, the formation energy is 8.42 eV at a charge of −2, 11.65 eV at −3 and 15.90 eV at −4. By these runs those charges are never stable, and in a larger cell the defect may not keep them.", "With the Fermi level less than 0.13 eV above the valence-band top its energy is below zero, so it would form until it had pushed the Fermi level back.", "The size correction reaches 2.7 eV, so the energy at a charge of +4 and +3 is less sure. The charge +1 is stable by only 0.04 eV, which is within this method's error, so it may not be stable at all. Only the nearest neighbours are listed, so longer bonds may be left out.", "Another form of this crystal is 1 meV per atom lower, so this one may be unstable to a distortion that this supercell can't hold."], "on_the_method": {"known_error": "This sort of defect wasn't checked systematically, but donors' levels deeper than 0.1 eV were 0.4 eV from measured ones on average, and anion vacancies' 0.6 eV; formation energies were 0.5 eV off for Schottky and Frenkel pairs, nearly all in halides, and a like calculation of neutral oxygen vacancies was 0.8 eV off."}}, "run_times": {"this_property": ["Our DFT code, r²SCAN single point, 2 runs (4 atoms): 6 s (108 k-points) and 9 s (392 k-points) on 4 vCPUs (AMD EPYC).", "Our DFT code, r²SCAN single point with band energies, 3 runs (4 atoms): from 6 s (108 k-points, bands at 3 k-points) to 9 s (108 k-points, bands at 68 k-points) on 4 vCPUs, summing to 21 s.", "Our DFT code, HSE06 single point (4 atoms, 108 k-points): 11 s on 16 vCPUs (Intel Xeon).", "Our DFT code, r²SCAN DFPT Γ-point phonons, permittivity and Born charges with their ground state (4 atoms, 196 k-points, further k-points of its own for the field's response): 69 s on 4 vCPUs (Intel Xeon).", "pydefect, finite-size charge corrections, 39 runs: 1 to 3 s each on 4 vCPUs, summing to 85 s.", "Its runs, timed or not, include those on the perfect crystal, and any on an element, but not those behind its hull of competing phases."]}}